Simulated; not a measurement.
{"formula": "LaFeGeH", "space_group": "P4/nmm", "property": "relaxed structure and formation energy", "method": {"name": "r²SCAN", "program": "dft", "known_error": "On magnetic metals in our tests, it missed measured formation enthalpies by 0.08 eV per atom and volumes by 2% on average. Its competing phases and elements may have used any of our builds. Put on one zero, their energies agreed within 0.13 meV per atom in nine of ten, but about one magnetic run in fifty ended in another state."}, "notes": ["A learned potential took the relaxation's first steps, and DFT finished it. No distortion of lower symmetry was looked for, except any that an order of spins or orbitals brings, so the crystal may be unstable against one.", "The hull is built from a list of measured and predicted phases of these elements, in the same method. Most of those were relaxed by a learned potential and then loosely by DFT, which in a few left the potential's cell as it was.", "In our tests the cohesive energies of 22 transition metals missed by 0.4 eV per atom on average, and a compound carries its elements' errors in proportion.", "The formation energy leaves out zero-point energy, which matters with so much hydrogen.", "Our list of phases has no other structure of this formula, so none was compared.", "r²SCAN can give a metal moments that are too large, or that the real one lacks, and can choose the wrong order.", "r²SCAN puts the magnetic metals Cr, Fe and Co too low in energy beside many of their compounds, so this crystal's energy above the hull may be too high."], "caution": "Some of these results are doubtful; see the notes after them.", "values": {"formation_energy_eV_per_atom": -0.611, "energy_above_hull_meV_per_atom": 59, "cohesive_energy_eV_per_atom": 4.31, "band_gap_eV": 0.0, "states_at_fermi_level_per_eV_per_atom": 0.08, "unenhanced_sommerfeld_coefficient_mJ_per_K2_per_mol_of_atoms": 0.19, "density_g_per_cm3": 6.52, "volume_Å3_per_atom": 17.1, "magnetic_order": "antiferromagnetic", "kind_of_order_is_decided_in_this_method": true, "net_moment_μB_per_formula_unit": 0.0, "dimensions_of_bonding": 3, "is_polar": false, "nearest_neighbours_Å": {"La–H": 2.46, "Fe–Ge": 2.48}, "neighbours": {"La": "4 H at 2.46 Å, 4 Ge at 3.20 Å, 4 Fe at 3.39 Å and 4 La at 3.96 Å", "Fe": "4 Ge at 2.48 Å, 4 Fe at 2.91 Å and 4 La at 3.39 Å", "Ge": "4 Fe at 2.48 Å and 4 La at 3.20 Å", "H": "4 La at 2.46 Å [HLa₄ tetrahedron, angles 107 to 114°]"}, "lowest_mixture_of_other_formulas": [{"formula": "LaGeH", "space_group": "Cmcm", "share_of_atoms": 0.75, "formation_energy_eV_per_atom": -0.893, "structure_is_from": "Alexandria"}, {"formula": "Fe", "share_of_atoms": 0.25}], "energy_above_that_mixture_meV_per_atom": 59}, "structure": {"origin_choice": 2, "cell": {"a": 4.12, "c": 8.061}, "sites": [["La", "2c", 0.25, 0.25, 0.3337], ["Fe", "2a", 0.75, 0.25, 0], ["Ge", "2c", 0.25, 0.25, 0.8291], ["H", "2b", 0.75, 0.25, 0.5]], "relaxed_in": "r²SCAN", "before_relaxation": {"source": "a calculated one, made by putting other elements into a structure from the Materials Project or the Crystallography Open Database and relaxing it with the learned potential PET-OMat", "space_group": "P4/nmm", "origin_choice": 2, "cell": {"a": 4.041, "c": 8.059}, "sites": [["La", "2c", 0.25, 0.25, 0.3315], ["Fe", "2a", 0.75, 0.25, 0], ["Ge", "2c", 0.25, 0.25, 0.8375], ["H", "2b", 0.75, 0.25, 0.5]]}}, "notes_on_the_results": {"notes": ["The states at the Fermi level are averaged over about 0.1 eV. Its bands overlap so little that this average may be what gives it most of them, so they and the Sommerfeld coefficient are only rough.", "Through its 4 H, La shares edges with 4 La, and corners with 4 La (La–H–La 114°). That count leaves out Fe and Ge.", "The formation energy is relative to double hcp La, ferromagnetic bcc Fe, diamond Ge and H₂ molecules.", "In its magnetic order, a distortion strains the crystal by up to 1.8%, which is averaged out in the structure that is given.", "Any gap is under 0.05 eV, as the valence and conduction bands touch or nearly do.", "Its bands, in r²SCAN, touch or overlap only slightly, and that functional can close a real gap."]}, "run_times": {"relaxation_and_ground_state": ["r²SCAN single point, 13 runs: from 5 s (8 atoms, 64 k-points, spin-polarised) to 4.3 min (16 atoms, 400 k-points, spin-polarised) on 4 vCPUs, summing to 9.1 min.", "r²SCAN single point, 5 runs (spin-polarised, light settings): from 6 s (16 atoms, 108 k-points) to 21 s (32 atoms, 54 k-points) on 16 vCPUs, summing to 53 s.", "r²SCAN single point, 3 runs (spin-polarised): from 3 s (8 atoms, 360 k-points, light settings) to 4 s (32 atoms, 200 k-points) on one H100 GPU, summing to 11 s.", "r²SCAN relaxation, 2 runs (8 atoms, spin-polarised): 19 s (294 k-points, 7 steps) and 29 s (648 k-points, 6 steps) on 4 vCPUs.", "r²SCAN relaxation, 2 runs (spin-polarised, 7 steps): 14 s (16 atoms, 150 k-points) and 43 s (32 atoms, 100 k-points) on 16 vCPUs (AMD EPYC).", "r²SCAN relaxation (16 atoms, 147 k-points, spin-polarised, 7 steps): 5 s on one H100 GPU.", "r²SCAN single point with band energies, 3 runs (16 atoms, 400 k-points, spin-polarised): from 15 s (bands at 27 k-points) to 47 s (bands at 143 k-points) on 16 vCPUs, summing to 80 s.", "Together these used 90 vCPU-minutes and 15 s of an H100."]}}